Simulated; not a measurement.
{"formula": "SrLuCuSeS2", "space_group": "Cmcm", "property": "orbital make-up of the electronic states", "method": {"name": "r²SCAN, with Löwdin's projections of the states", "program": "our DFT code", "known_error": "In our tests on 61 crystals, our DFT code and VASP agreed within 0.05 eV on a centre and 1 point on a share nine times in ten, but another choice of orbitals often changes a share by 10 to 60% of itself, and typically moves a centre by 0.1 eV, or by 0.3 for an early metal's d and 0.7 for a metal's p."}, "notes": ["Our DFT code projects the states on free atoms' orbitals, made orthogonal by Löwdin's method, and our own script averages over energy, so counts and shares are approximate.", "A shell's centre is the mean energy of the middle 80% of its filled states, over all its element's atoms, and its marks are the means around their 10% and 90% points. Its count includes its share of the bonds, so a formally empty shell has one too.", "Energies are from the valence-band top, and states are counted down to −12 eV, or −17 for Lu 5d, Se 4p and S 3p. A shell may have gaps between its marks, so its centre is a mean and needn't be a level. Weight in a distant band can pull a mark far out, and the centre too.", "The shares of the highest filled and the lowest empty state are means over any states that are degenerate with them. Those within 0.3 eV can differ, since a flatter band nearby can outweigh that state.", "The rest of the states lies in shells that aren't named, such as most elements' outer s, or in no orbital, as between the atoms. Most metals' empty p shells aren't projected on, so their neighbours' counts and shares take in part of that weight.", "The empty d shell of Sr is projected on for the shares, and not for the counts.", "The d shells of Sr and Lu are wide enough to take in part of the neighbours' states, so their weight in the filled states can be too high.", "r²SCAN puts Lu's filled 4f levels too high, so their centre is too shallow.", "These states are calculated without spin–orbit coupling, which would split Lu 4f and Se 4p.", "The remaining notes are on the crystal's structure and ground state.", "r²SCAN puts Cu's and Ag's filled d levels too high, so such a compound's gap is typically 0.6 to 1.1 eV too narrow, and can close."], "values": {"filled_shells": {"Lu 5d": {"electrons_per_atom": 2.0, "centre_eV": null, "lower_mark_eV": null, "upper_mark_eV": -1.2}, "Lu 4f": {"electrons_per_atom": 14.0, "centre_eV": -4.77, "lower_mark_eV": -4.8, "upper_mark_eV": -4.7}, "Cu 3d": {"electrons_per_atom": 9.7, "centre_eV": -2.02, "lower_mark_eV": -3.6, "upper_mark_eV": -0.7}, "Se 4p": {"electrons_per_atom": 5.0, "centre_eV": -3.18, "lower_mark_eV": -4.9, "upper_mark_eV": -0.8}, "S 3p": {"electrons_per_atom": 5.0, "centre_eV": -3.03, "lower_mark_eV": -4.6, "upper_mark_eV": -1.0}}, "shares_within_0.3_eV_of_the_valence_band_top_percent": {"Cu 3d": 37, "Se 4p": 32, "S 3p": 25, "Sr 4d": 2, "Lu 5d": 2, "the rest": 2}, "shares_within_0.3_eV_of_the_conduction_band_bottom_percent": {"Lu 5d": 51, "Sr 4d": 31, "Cu 3d": 4, "S 3p": 4, "Se 4p": 1, "the rest": 8}, "shares_of_the_highest_filled_state_percent": {"Se 4p": 40, "Cu 3d": 34, "S 3p": 23, "Sr 4d": 2, "the rest": 1}, "shares_of_the_lowest_empty_state_percent": {"Lu 5d": 50, "Sr 4d": 31, "Cu 3d": 6, "S 3p": 2, "Se 4p": 1, "the rest": 9}}, "structure": {"cell": {"a": 3.928, "b": 13.254, "c": 10.308}, "sites": [["Sr", "4c", 0, 0.238, 0.25], ["Lu", "4a", 0, 0, 0], ["Cu", "4c", 0, 0.5286, 0.25], ["Se", "4c", 0, 0.9164, 0.25], ["S", "8f", 0, 0.3702, 0.5683]], "relaxed_in": "r²SCAN", "starting_structure": "a calculated one from the Open Quantum Materials Database"}, "ground_state": {"method": "r²SCAN", "program": "our DFT code", "energy_above_hull_meV_per_atom": 19, "magnetic_order": "none"}, "notes_on_the_results": {"notes": ["Part of Lu 5d lies far down, among the s bands, which pull its lower mark down to −12.8 eV, and can pull its centre too, which comes out at −4.41 eV, so neither is given as a value."]}, "run_times": {"this_property": ["Our DFT code, r²SCAN single point with density of states, 2 runs (12 atoms, 147 k-points, 1,350-point k-mesh for the density of states): 60 to 70 s each on 16 vCPUs (Intel Xeon).", "Of these, the runs added for the analysis of the shells (methods run: r²SCAN) used 16 vCPU-minutes.", "Of these, the runs added for the analysis of the band edges (methods run: r²SCAN) used 19 vCPU-minutes.", "A calculation may also rest on runs that weren't added for it."]}}